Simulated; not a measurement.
{"formula": "Ni5PdAl6", "space_group": "Cmmm", "property": "Bader charges", "method": {"name": "r²SCAN, with Bader's analysis of the density", "program": "our DFT code", "known_error": "In our tests on over 100 crystals, our DFT code's and VASP's mean charges of an element differed by 0.01 e in the median, and by about 0.3 e at most, in perchlorates, where our DFT code's match a calculation with all the electrons."}, "notes": ["Sites are numbered by element in the order of the structure's list, and are given only where an element's atoms differ by 0.05 e or more.", "A Bader charge is not an oxidation state: in a salt it's usually smaller, and in an alloy it also counts how the atoms share the space.", "Our own script averages the atoms' charges, and gives any maximum of the density on a bond between two like atoms of a non-metal or metalloid to those atoms.", "Electrons between the atoms, as in an electride, count as an atom's unless the density has a maximum there."], "structure": {"cell": {"a": 4.094, "b": 12.289, "c": 5.81}, "sites": [["Ni", "2a", 0, 0, 0], ["Ni", "4i", 0, 0.3351, 0], ["Ni", "4j", 0, 0.333, 0.5], ["Pd", "2d", 0, 0, 0.5], ["Al", "4l", 0, 0.5, 0.2396], ["Al", "8n", 0, 0.1708, 0.2448]], "relaxed_in": "r²SCAN", "starting_structure": "a calculated one from the Alexandria database"}, "values": {"mean_charges_e": {"Ni": -1.76, "Pd": -2.25, "Al": 1.84}, "charges_of_unlike_sites_e": {"Ni1": -1.66, "Ni2": -1.98, "Ni3": -1.59}, "mean_basin_volumes_Å3": {"Ni": 17.6, "Pd": 22.0, "Al": 6.0}}, "ground_state": {"method": "r²SCAN", "program": "our DFT code", "energy_above_hull_meV_per_atom": 23, "magnetic_order": "none"}, "run_times": {"this_property": ["Our DFT code, r²SCAN single point with Bader charges (12 atoms, 576 k-points): 68 s on 4 vCPUs (AMD EPYC)."]}}